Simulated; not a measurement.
{"formula": "YbNi4Au", "space_group": "F-43m", "property": "Mössbauer parameters", "of": {"nucleus": "197Au"}, "method": {"name": "r²SCAN", "program": "dft", "known_error": "In our tests on ten salts, and no alloy, its splittings missed the measured ones by 0.4 mm/s on average, and by as much where they were small."}, "notes": ["The parameters are for atoms at rest. They are calculated with harder PAW data than usual. Velocities are for the γ ray of 77.3 keV.", "The hyperfine field rests on the calculated magnetic order, leaves out its orbital and dipolar parts, which can be as large, and isn't given as a value. It has hardly been tested at this nucleus, and may be several times off.", "The line was fitted to shifts from −1.47 to +2.45 mm/s, so one outside that range may be further off.", "The values leave out spin–orbit coupling.", "The remaining notes are on the crystal's structure and ground state.", "r²SCAN binds trivalent Yb too weakly, by about 0.6 eV for each Yb atom beyond its usual error, and divalent YbCl₂ by 0.4, in our tests against measurement. It also puts Yb's filled 4f levels too high, which narrows the gap of a compound of divalent Yb or closes it.", "r²SCAN can give a metal moments that are too large, or that the real one lacks, and can choose the wrong order."], "caution": "The crystal's structure or ground state is in some doubt; see the notes after the results.", "values": {"sites": {"Au": {"isomer_shift_mm_per_s": null, "quadrupole_splitting_mm_per_s": 0, "contact_hyperfine_field_T": null}}}, "structure": {"cell": {"a": 6.89}, "sites": [["Yb", "4a", 0, 0, 0], ["Ni", "16e", 0.6244, 0.6244, 0.6244], ["Au", "4c", 0.25, 0.25, 0.25]], "relaxed_in": "r²SCAN", "starting_structure": "a calculated one from the Materials Project"}, "ground_state": {"method": "r²SCAN", "program": "dft", "energy_above_hull_meV_per_atom": 67, "magnetic_order": "ferromagnetic", "kind_of_order_is_decided_in_this_method": false}, "notes_on_the_results": {"notes": ["At Au the isomer shift comes out as +2.80 mm/s.", "At Au the calculation gives a contact hyperfine field of +70.9 T, counted as positive along the crystal's net spin moment.", "By Löwdin's projections, Au's d orbitals hold 9.64 electrons. These counts move charge from anions to cations, so they compare only between sites with like neighbours, and to about 0.03 electron.", "The isomer shift is against a source in Pt, from the density at the nucleus by a straight line that is fitted to the measured shifts of 12 sites. It misses those by nearly a fifth of their range, so the shift isn't given as a value.", "The remaining notes are on the crystal's structure and ground state.", "The magnetic order is undecided, since the lowest states are too close to rank with confidence.", "Spin–orbit coupling takes the ground state's density of states at the Fermi level from 1.56 to 1.98 per eV per atom. So large a change may come from a sharp peak, and is then unreliable."]}, "run_times": {"this_property": ["r²SCAN single point with electric field gradients (6 atoms, 17×17×17 k-mesh, spin-polarised, 800 eV cutoff): 1.9 min on 16 vCPUs (AMD EPYC).", "r²SCAN single point with electric field gradients (6 atoms, 13×13×13 k-mesh, spin-polarised, 800 eV cutoff): 3.3 min on 4 vCPUs (AMD EPYC).", "r²SCAN single point (6 atoms, 10×10×10 k-mesh, spin-polarised): 83 s on 4 vCPUs (AMD EPYC).", "Together these used 50 vCPU-minutes."]}}